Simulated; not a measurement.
{"formula": "Ni2Pt3", "space_group": "R-3m", "property": "electric field gradients and quadrupole couplings", "method": {"name": "r²SCAN", "program": "our DFT code", "known_error": "These runs use our DFT code's usual PAW data, as the ground state did."}, "notes": ["The gradients are for atoms at rest. Vzz is the tensor's principal value of largest size. A coupling is the size of eQVzz/h, for the isotope's tabulated quadrupole moment Q (Stone, IAEA, INDC(NDS)-0833, 2021). A site's number counts its element's sites in the structure's order.", "Spin–orbit coupling is left out, which can move the gradients at and beside Pt. In our tests it moved some heavy elements' by next to nothing, and Bi's in Bi₂Se₃ by over half.", "The gradients are those of the magnetic state, whose order, uneven filling of the orbitals or slight distortion can give a site a gradient or an asymmetry that the structure's symmetry forbids. Where it makes a site's atoms differ, the largest is given. An NQR line leaves out the hyperfine field of that order, which would split it.", "The remaining notes are on the crystal's structure and ground state.", "r²SCAN can give a metal moments that are too large, or that the real one lacks, and can choose the wrong order."], "caution": "Some of these results are doubtful; see the notes after them.", "values": {"sites": {"Ni": {"Vzz_1e21_V_per_m2": -2.12, "asymmetry": 0.0, "isotope": "61Ni", "quadrupole_coupling_size_MHz": 8.31, "highest_NQR_line_MHz": 4.15}, "Pt1": {"Vzz_1e21_V_per_m2": 1.95, "asymmetry": 0.0, "Vzz_axis": "along c"}, "Pt2": {"Vzz_1e21_V_per_m2": 7.35, "asymmetry": 0.0, "Vzz_axis": "along c"}}}, "structure": {"cell": {"a": 2.723, "c": 32.347}, "sites": [["Ni", "6c", 0, 0, 0.3987], ["Pt", "3a", 0, 0, 0], ["Pt", "6c", 0, 0, 0.2044]], "relaxed_in": "r²SCAN", "starting_structure": "a calculated one from the Alexandria database"}, "ground_state": {"method": "r²SCAN", "program": "our DFT code", "energy_above_hull_meV_per_atom": 0, "magnetic_order": "antiferromagnetic"}, "notes_on_the_results": {"notes": ["At Pt1, a coarser mesh of k-points changes the gradient by 6%.", "By Löwdin's projections in our DFT code, Pt1's d orbitals hold 9.02 electrons, and dxy + dx²−y² − (dxz + dyz)/2 − dz² is −0.09, with z along the axis of Vzz; Pt2's d orbitals hold 9.00 electrons, and dxy + dx²−y² − (dxz + dyz)/2 − dz² is −0.10, with z along the axis of Vzz. These counts move charge from anions to cations, so they compare only between sites with like neighbours, and to about 0.03 electron. A positive imbalance makes Vzz more positive, but uneven p orbitals, which aren't counted, often outweigh it.", "The gradient at Pt1 and Pt2 is what is left of large parts that cancel.", "The gradient at Ni is less sure than the known error says. In our repeats of gradients over 0.3 × 10²¹ V/m² that passed our other checks, our DFT code's and VASP's sizes differed by over a quarter at 17 of 48 sites of Ni, against 4% of the sites of most other elements.", "At Ni, a coarser mesh of k-points may change the gradient by up to a quarter, or by 0.04 × 10²¹ V/m² where it is small.", "We haven't compared a gradient at Pt1 and Pt2 with measurement, so the known error doesn't cover it."]}, "run_times": {"this_property": ["Our DFT code, r²SCAN single point with electric field gradients (10 atoms, 2,700 k-points, spin-polarised): 1.7 min on 16 vCPUs (Intel Xeon).", "Our DFT code, r²SCAN single point with electric field gradients on a coarser k-mesh as a check (10 atoms, 1,369 k-points, spin-polarised): 42 s on 16 vCPUs (Intel Xeon).", "Our DFT code, r²SCAN single point (10 atoms, 784 k-points, spin-polarised): 21 s on 16 vCPUs (AMD EPYC).", "Together these used 45 vCPU-minutes."]}}